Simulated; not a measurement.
{"formula": "YMgCuP2", "space_group": "P3m1", "property": "lattice thermal conductivity", "of": {"temperature_K": 600}, "method": {"name": "the phonons' Boltzmann equation with three-phonon, four-phonon and isotope scattering, and wave-like tunnelling between branches, on forces from r²SCAN", "program": "The DFT code, phono3py 4.13 and FourPhonon 1.3, with our own scripts for the force constants", "known_error": "In our tests near 300 K, some in PBEsol, crystals that were too anharmonic for this method or had imaginary modes came out at 0.3 to 4 times the measured value."}, "notes": ["The crystal is taken as perfectly ordered, and any mixing of its elements on one kind of site, as in a solid solution, would usually lower the conductivity, and greatly if their masses differ widely.", "An element's sites are numbered in the order in which the structure lists them.", "Wavevectors q are in the reciprocal axes of the conventional cell."], "caution": "Some of these results are doubtful; see the notes after them.", "values": {"conductivity_W_per_m_K": null}, "structure": {"cell": {"a": 4.022, "c": 6.752}, "sites": [["Y", "1a", 0, 0, 0], ["Mg", "1b", "1/3", "2/3", 0.3996], ["Cu", "1c", "2/3", "1/3", 0.6759], ["P", "1b", "1/3", "2/3", 0.767], ["P", "1c", "2/3", "1/3", 0.2575]], "relaxed_in": "r²SCAN", "starting_structure": "a calculated one, made by putting other elements into a structure from the Materials Project or the Crystallography Open Database and relaxing it with the learned potential PET-OMat"}, "ground_state": {"method": "r²SCAN", "program": "dft", "energy_above_hull_meV_per_atom": 0, "magnetic_order": "none"}, "notes_on_the_results": {"notes": ["The conductivity isn't settled, since at 600 K the calculated widths of its phonons are on average 10.0% of their frequencies, and we trust this perturbation theory only up to 8%. Without four-phonon scattering, whose calculated rates are unsure once they are so high, the mean width would be 3.7%. The fitted force constants give no imaginary phonon.", "The solution itself came to 1.19 W/(m K), as a mean over directions. That and the figures below may be far off, and count as no values. In our tests, crystals that were too anharmonic mostly came out at 0.4 to 0.9 times their measured conductivities, but CuI at 4 times. The force constants were fitted to the forces in 166 randomly displaced supercells, with Born charges found by perturbation theory with r²SCAN.", "By direction, the solution came to 1.44 W/(m K) in the plane of a and b, and 0.70 along c.", "The heat capacity is 2.13 MJ/(m³ K). In displacements as large as classical thermal motion's, the cubic forces are 26% of the harmonic ones. The strongest bonds set that figure, which says little of a loosely held atom. Over all the modes, most of which carry little heat, the phonons' widths are on average 10.0% of their frequencies, and would be 3.7% without four-phonon scattering. Four-phonon collisions make 27% of the scattering of those that carry the heat.", "Half of the heat is carried by phonons below 69 cm⁻¹, and nine tenths below 188, in a spectrum that reaches 406. Half is carried by free paths of over 5.5 nm, in modes that hold 1.1% of the heat capacity. Half is carried by phonons that are faster than 2.7 km/s, and half by those that live longer than 2.0 ps. These medians follow whichever modes still carry the heat, so more scattering can raise them. Those figures are of the mean over directions. In the worst one, half of the heat is carried by modes that hold 0.61% of the heat capacity, and the carriers' velocities have a median component that way of 1.8 km/s, and their lifetimes a median of 1.9 ps. In the best, those are 0.62%, 2.1 km/s and 2.1 ps.", "By frequency, in steps of 50 cm⁻¹ from zero, the shares of the heat are 38, 28, 17, 7, 2 and 3%, with 4% above 300. By branch, counted from the lowest at each wavevector, the first 6 carry 8, 44, 21, 4, 2 and 4%, and the other 9 together 16%.", "These are the 8 modes with the largest shares of the heat on this mesh of 2,601 wavevectors, each with its number of equivalent wavevectors, its frequency, speed and lifetime, and their joint share: branch 3 at q = (1/17, 0, 0), ×6, 36 cm⁻¹, 6.2 km/s, 12 ps, 8.1%; branch 2 at q = (1/17, 0, 0), ×6, 22 cm⁻¹, 3.8 km/s, 30 ps, 7.5%; branch 2 at q = (1/17, 0, 1/9), ×6, 27 cm⁻¹, 3.3 km/s, 22 ps, 3.9%; branch 2 at q = (1/17, 1/17, 1/9), ×12, 41 cm⁻¹, 3.5 km/s, 5.8 ps, 1.8%; branch 1 at q = (1/17, 1/17, 0), ×6, 32 cm⁻¹, 3.2 km/s, 11 ps, 1.6%; branch 2 at q = (2/17, 0, 1/9), ×6, 44 cm⁻¹, 3.2 km/s, 12 ps, 1.6%; branch 2 at q = (0, 1/17, 1/9), ×6, 30 cm⁻¹, 3.6 km/s, 7.2 ps, 1.5%; branch 3 at q = (1/17, 1/17, 0), ×6, 60 cm⁻¹, 5.6 km/s, 3.4 ps, 1.4%. The modes nearest Γ also stand for the longer waves that the mesh misses, so their shares, and those of the lowest frequencies, depend on the mesh. The four-phonon rates are sampled at random, so the lifetime and share of a mode that is scattered mostly that way can be far off.", "It would be 56% higher without four-phonon scattering, the same with one isotope of each element, and 1% higher by relaxation times. The rise without four-phonon scattering is more than those collisions' share suggests, partly since it rests on modes with little other scattering, which are sampled coarsely. Tunnelling between modes gives 17% of it, or 0.20 W/(m K), which is left out of the shares of the heat above. Our own correction for the longest sound waves, which phono3py's mesh samples poorly, gives 10% of the conductivity. In grains of 100 nm, whose walls scatter every phonon, it is 1.03 W/(m K), or 87% as much. That includes 0.20 W/(m K) of tunnelling, which was calculated again with the walls' scattering added to the modes' widths. Of the heat in those grains, tunnelling aside, half is carried below 83 cm⁻¹ and nine tenths below 211, and the lowest three branches carry 68%. With tunnelling, the conductivity within such a grain is 1.23 W/(m K) along a, 1.23 along b and 0.64 along c. Tunnelling isn't calculated again for the mean values without four-phonon scattering and with one isotope of each element, but is held at 0.20 W/(m K).", "By the fitted force constants, the lowest optical mode at Γ is 93 cm⁻¹, moving the atoms mostly along c, with 70% of its kinetic energy on Cu and 20% on P (15% on P2); and the lowest mode of the waves that double the cell, at L, is 57 cm⁻¹, moving the atoms mostly along c, with 88% of its kinetic energy on Cu. A mode can be low because its atoms are heavy, so these shares needn't show which atom is held most loosely.", "At 600 K its phonons are strongly damped. Heat then also shifts their frequencies, which is left out, and can change the value by a third or more.", "A separate calculation of its harmonic spectrum, by frozen waves, found no imaginary mode at its own wavevectors.", "The remaining notes are on the crystal's structure and ground state.", "In r²SCAN, a gap as narrow as this crystal's is often half the real one, or less."]}, "run_times": {"this_property": ["Drawing of randomly displaced supercells: 1 s on 4 vCPUs (AMD EPYC).", "r²SCAN single point, 146 runs: from 11 s (20 atoms, 16 k-points) to 25 s (30 atoms, 12 k-points) on 4 vCPUs (AMD EPYC), summing to 42 min.", "r²SCAN single point, 24 runs (30 atoms): from 5 s (18 k-points) to 15 s (36 k-points) on 16 vCPUs (AMD EPYC), summing to 3.4 min.", "r²SCAN DFPT permittivity and Born charges with their ground state (5 atoms, 288 k-points, 1,125-point k-mesh for the density and further k-points of its own for the field's response): 85 s on 4 vCPUs (AMD EPYC).", "phono3py and FourPhonon, phonon Boltzmann transport with three-phonon scattering and randomly sampled four-phonon processes, after a fit of force constants to given forces (5 atoms, 2,601 three-phonon q-points): 3.8 min on 16 vCPUs (AMD EPYC).", "Together these used 4.8 vCPU-hours."]}}